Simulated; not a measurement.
{"formula": "CsMnFeCl6", "space_group": "P312", "property": "refractive index and optical absorption", "method": {"name": "r²SCAN+U+rVV10 by independent particles, moved to HSE06's gap, without excitons, local fields, phonons or spin–orbit coupling", "program": "dft", "known_error": "We have no test on magnets, and in our tests on 54 other crystals with direct gaps over 1.2 eV, it missed the refractive index measured below the gap by 3% on average."}, "notes": ["In a magnet one shift for all transitions is crude, and those within an ion's own shell, which colour many such crystals, are missing.", "The onsets share the error of HSE06's gap. In our tests on 44 magnetic insulators of 3d metals, HSE06 missed the measured gap, mostly an edge of absorption, by 0.7 eV on average, and was usually too wide.", "The remaining notes are on the crystal's structure and ground state.", "In our tests on five chlorides and bromides, the gap in r²SCAN with a U was up to 1.5 eV too narrow.", "r²SCAN+U+rVV10 can choose the wrong magnetic order, or give one to a crystal that really has none."], "structure": {"cell": {"a": 6.401, "c": 7.726}, "sites": [["Cs", "1a", 0, 0, 0], ["Mn", "1d", "1/3", "2/3", 0.5], ["Fe", "1f", "2/3", "1/3", 0.5], ["Cl", "6l", 0.3767, 0.015, 0.3196]], "relaxed_in": "r²SCAN+U+rVV10 (U = 1.7 eV on Mn and 2.5 eV on Fe)", "starting_structure": "a calculated one from the Alexandria database"}, "values": {"refractive_index_at_long_wavelengths": 1.77, "electronic_permittivity": 3.13, "refractive_index_at_589_nm": 1.89, "refractive_index_at_589_nm_by_polarisation": {"across c": 1.92, "along c": 1.81}, "birefringence_at_long_wavelengths": 0.037, "birefringence_at_589_nm": 0.11, "abbe_number": null, "onset_of_direct_absorption_at_1_per_μm_eV": 2.35, "onset_above_band_gap_eV": 0.01, "onset_of_direct_absorption_at_10_per_μm_eV": 2.43, "direct_absorption_at_589_nm_per_μm": 0, "efficiency_of_an_ideal_solar_cell_0.5_μm_thick_by_direct_absorption_percent": 11.3}, "ground_state": {"method": "r²SCAN+U+rVV10", "program": "dft", "energy_above_hull_meV_per_atom": 43, "magnetic_order": "ferrimagnetic"}, "notes_on_the_results": {"notes": ["Every transition is moved up by 0.71 eV, which makes the least direct gap 2.34 eV, as in HSE06. That is also its band gap.", "The transition across r²SCAN+U+rVV10's least direct gap, at Γ, is weak: its Kane energy 2|p|²/m is 0.10 eV, as a mean over polarisations (0.15 across c and 0.00 along c). That is summed over the 2 transitions within about 0.03 eV of the lowest. The first transition at that point whose mean Kane energy is 1 eV or more lies 2.46 eV higher. But absorption is strong just above that gap, so the transition across the least direct gap doesn't describe the edge.", "The polarisations' onsets lie close together: their spread, from where one reaches 1 per μm to where all do, is 0.07 eV.", "Up to 9 eV, the mean ε₂, smoothed by 0.1 eV, has peaks of 0.88 at 2.5 eV, 1.7 at 3.9 eV, 2.1 at 4.8 eV and 1.5 at 7.5 eV.", "The mean index doesn't rise from 656 nm to 486, where it is 1.85 and 1.68, so it has no Abbe number.", "Sunlight (AM1.5G) offers 8.4 mA/cm² above the band gap of 2.34 eV, of which a film 500 nm thick on a mirror, with no reflection at its front, absorbs 6.0. With only the radiative loss of a perfect absorber with that gap, a film's efficiency would be 11.3%.", "The remaining notes are on the crystal's structure and ground state.", "The crystal's relaxation began in space group C2 with 9 atoms in the primitive cell, and ended within 0.03 Å of the higher symmetry of space group P312."]}, "run_times": {"this_property": ["HSE06 single point with band energies (9 atoms, 24 k-points, bands at 3 k-points, spin-polarised): 63 s on 16 vCPUs (Intel Xeon).", "r²SCAN+U+rVV10 single point with independent-particle optics, 2 runs (9 atoms, 144 k-points, spin-polarised): 85 s (1 k-point for the optics, 28 empty bands) and 5.0 min (59 empty bands, k·p interpolation between the k-points) on 16 vCPUs (Intel Xeon).", "Together these used 2.0 vCPU-hours."]}}